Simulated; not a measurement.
{"formula": "MgMn2Au9", "space_group": "P4/mmm", "property": "magnetocrystalline anisotropy and orbital moments", "method": {"name": "r²SCAN with spin–orbit coupling, in the projected form, by second variation, summed by tetrahedra", "program": "dft", "known_error": "On 20 ferromagnetic metals in our tests, given their measured structures and orders, it had the measured easy direction for 16 and the anisotropy constant within a factor of two for 10, but another order can reverse its sign. r²SCAN has no unique form for spins that can tilt. On 60 random magnets with small cells, in the DFT code but with smearing, older PAW data and coarser k-meshes, the spin–orbit part in its multicollinear form, which we trust less, differed from the projected form's by a median of 21%, and had the other sign for 6. In the projected form, second variation came within 10% of self-consistent runs for 56 of the 58 of those that had both."}, "notes": ["With so heavy an element, second variation can be a third off a self-consistent result.", "The anisotropy is for 0 K, and includes the dipolar energy. We haven't tested the orbital moments against measurements.", "An element's sites are numbered as they come in the structure.", "The remaining notes are on the crystal's structure and ground state.", "r²SCAN can give a metal moments that are too large, or that the real one lacks, and can choose the wrong order."], "structure": {"cell": {"a": 4.1, "c": 12.273}, "sites": [["Mg", "1a", 0, 0, 0], ["Mn", "2g", 0, 0, 0.3335], ["Au", "1c", 0.5, 0.5, 0], ["Au", "2e", 0, 0.5, 0.5], ["Au", "2h", 0.5, 0.5, 0.3342], ["Au", "4i", 0, 0.5, 0.1679]], "relaxed_in": "r²SCAN", "starting_structure": "a calculated one from the Alexandria database"}, "values": {"anisotropy_constant_MJ_per_m3": 0.022, "anisotropy_energy_meV_per_magnetic_atom": 0.014, "hard_axis": "b", "direction_is_clear_of_the_k_point_error": false, "orbital_moments_μB": {"spins along a": {"Au2": 0.016, "Au4": 0.008}, "spins along c": {"Au2": 0.017, "Au4": 0.009}}}, "ground_state": {"method": "r²SCAN", "program": "dft", "energy_above_hull_meV_per_atom": 39, "magnetic_order": "antiferromagnetic"}, "notes_on_the_results": {"notes": ["In the calculated order, spins are opposed in 2/5 of the Mn–Mn pairs at 4.10 Å and in 3/4 at 5.79 Å. The real crystal's pattern can be another.", "Spin–orbit coupling is added to the collinear state by second variation. In r²SCAN the spin moments within atomic spheres are Mn ±4.40; Au2 ±0.05 and 0.00 μB.", "The easiest direction comes out as a. Spins along c cost 0.014 meV per magnetic atom more, and along b, the hardest, 0.577. The barrier between the first two is K = 0.022 MJ/m³, to within about 0.055 from the k-points and how they are summed. K is too near its error, so which direction is easier isn't settled. The order has less symmetry than the crystal, and this is for the domain whose spins are reversed by the shortest step along b and kept by that along a.", "In meV per magnetic atom, the energy along c less that along a is made of +0.0107 from spin–orbit coupling in second variation with smearing, −0.0110 from removing the smearing and +0.0146 from the dipolar fields between the atoms (without a sample's shape). Half the change in each element's spin–orbit energy is Mg +0.0000, Mn −0.0145, Au +0.0321. That splits what two elements cause together equally between them, and would add up to the first part if second order were exact. Here the shares add up to +0.0176, which is far from it, so they are at best a rough guide to which element causes the anisotropy.", "Orbital moments are means over a site's atoms, projected on orthogonalised (Löwdin) atomic orbitals, in second variation, and positive where parallel to the atom's spin.", "The dipolar part is summed over the spin density of the run without spin–orbit coupling. It leaves out each atom's field on itself, taking an atom to be all the points that lie nearest to it. With touching spheres as the atoms, it would be +0.0144 meV per magnetic atom, in place of +0.0146.", "In its projected form, r²SCAN sees the spin density only along the direction that is being tested, so a tilt of the spins away from that direction has no exchange field.", "The finest k-mesh has 3,645 points. The directions' energies are summed on it by tetrahedra, which have no smearing but converge more slowly with the k-mesh. The density, the spin and orbital moments and the elements' shares have a Gaussian smearing of 0.1 eV. The PAW data and the cutoff, of 528 eV, are the defaults of the DFT code."]}, "run_times": {"this_property": ["r²SCAN single point (24 atoms, 135 k-points, spin-polarised): 38 s on 16 vCPUs (Intel Xeon).", "NumPy and SciPy, dipolar sum over the spin density: 13 s on 16 vCPUs (Intel Xeon).", "r²SCAN single point with force-theorem magnetic anisotropy, continued from the converged state, 2 runs (24 atoms, 135 k-points, spin-polarised): 12 min (1,080-point k-mesh for the non-self-consistent bands) and 21 min (3,645-point k-mesh for the non-self-consistent bands) on 16 vCPUs (Intel Xeon).", "Together these used 8.9 vCPU-hours."]}}